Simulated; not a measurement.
{"formula": "LiNbO3", "space_group": "R3c", "property": "a dopant's or impurity's charge states, levels and formation energy", "of": {"defect": "P on Li's site"}, "series": ["Guests on Li's site in LiNbO3 (R3c)", "P on Li's site in different crystals"], "results": {"r²SCAN": {"method": {"name": "r²SCAN supercell at one k-point, searched from several starting structures in PBEsol, corrected for its size, and set against HSE06's band edges, with the energies of the states that are stable or nearly so from a larger supercell of 190 atoms", "program": "VASP 6.6.1 for the supercells and the alignment of the band edges, and our DFT code for the host's permittivities, gap in HSE06 and competing phases, with our own scripts for the search, the relaxations and the size correction", "known_error": "As it's run here, against 16 measured levels of s and p elements on a site (12 in Si or Ge), this method was 0.09 eV off on average, or 7% of the gap (34% at worst), where guessing mid-gap is 31% off. That passed our mark. It gave no value for 2 more. The tests of the method as it's run here weren't blind: the calculation, and our rules for which values count, were refined after results on those cases had been seen, though nothing was fitted to them. Formation energies were checked only for 8 interstitial 3d metals in Si, and were 0.43 eV (16%) from measured ones on average, and mostly too low.", "formation_energies": "They are VASP's, all raised by 0.10 eV, which is our DFT code's difference from it on single points at a charge of +4, each with its own elements. That is because VASP's PAW files here are lighter. At a charge of +2 the shifted energy still lies about 0.25 eV above our DFT code's."}, "values": {"host_band_gap_in_HSE06_eV": 5.03, "stable_charges": [4, 2, 0], "further_charges_may_be_stable": true, "transition_levels": [{"charges": "+4/+2", "above_valence_band_eV": 3.82, "below_conduction_band_eV": 1.21}, {"charges": "+2/0", "above_valence_band_eV": null, "below_conduction_band_eV": null}], "formation_energy_with_fermi_level_at_valence_band_top_eV": {"+4": -11.94, "+2": -4.3, "0": 4.44}, "formation_energy_with_fermi_level_in_mid_gap_eV": -1.88, "growth_for_these_energies": {"favours_the_defect": "most", "chemical_potentials_from_elements_at_0_K_eV": {"P": -0.66, "Li": -2.06}, "in_equilibrium_with": ["solid NbP from the Materials Project", "solid Li₃PO₄ from the Materials Project", "solid LiNb₃O₈ from the Materials Project"]}}, "bader_charges": {"method": "Bader's partition of r²SCAN's density in our DFT code, on VASP's structures and spins, in units of e. They are usually much smaller than formal charges.", "by_the_cell's_charge": {"+4": {"guest": 3.74, "atom_that_it_replaces": 0.91, "nearest_neighbours": [{"element": "O", "count": 6, "mean_charge": -1.4, "in_the_perfect_crystal": -1.26}]}, "+2": {"guest": 2.31, "atom_that_it_replaces": 0.91, "nearest_neighbours": [{"element": "O", "count": 3, "mean_charge": -1.45, "in_the_perfect_crystal": -1.26}]}, "0": {"guest": 1.39, "atom_that_it_replaces": 0.91, "nearest_neighbours": [{"element": "O", "count": 2, "mean_charge": -1.45, "in_the_perfect_crystal": -1.26}]}}}, "second_code": {"method": "Our DFT code repeated the stable states in r²SCAN as single points on VASP's structures and spins, with its own PAW files and its own energies of the elements. It then searched each for a lower electronic state, with the spin free and the atoms held. The structures, the band edges, any change in a larger supercell and any hydrogen-like estimate are taken from the first calculation, so those aren't checked.", "levels_above_valence_band": {"(+4/+2)": {"VASP_eV": 3.82, "dft_eV": 3.69, "difference_as_percent_of_the_gap": -2.5}}, "formation_energy_from_the_elements_in_mid_gap": {"VASP_eV": -0.58, "dft_eV": -0.48, "difference_as_percent": 17.3}, "search_by_charge": {"+4": "It found no state more than 0.05 eV lower.", "+2": "It found no state more than 0.05 eV lower.", "0": "It found no state more than 0.05 eV lower."}}}, "HSE06": {"method": {"name": "HSE06 supercell at one k-point, with the atoms relaxed from where r²SCAN left them after a search in PBEsol, and corrected for its size, with r²SCAN's changes of energy in a larger supercell of 190 atoms", "program": "Our DFT code, after the semilocal runs in VASP 6.6.1, with our own scripts for the search, the relaxations and the size correction", "known_error": "As it's run here, against 18 measured levels of s and p elements on a site (13 in Si or Ge), this method was 0.08 eV off on average, or 9% of the gap (36% at worst), and mostly too high, where guessing mid-gap is 32% off. That passed our mark. The tests of the method as it's run here weren't blind: the calculation, and our rules for which values count, were refined after results on those cases had been seen, though nothing was fitted to them."}, "values": {"host_band_gap_eV": 5.13, "stable_charges": [4, 2, 1, 0], "further_charges_may_be_stable": true, "transition_levels": [{"charges": "+4/+2", "above_valence_band_eV": 3.69, "below_conduction_band_eV": 1.44}, {"charges": "+2/+1", "above_valence_band_eV": 4.44, "below_conduction_band_eV": 0.69}, {"charges": "+1/0", "above_valence_band_eV": 4.93, "below_conduction_band_eV": 0.2}]}}, "DD-RSH-CAM": {"method": {"name": "DD-RSH-CAM supercell at one k-point, with the atoms relaxed from where r²SCAN left them after a search in PBEsol, and corrected for its size, with r²SCAN's changes of energy in a larger supercell of 190 atoms", "program": "Our DFT code, after the semilocal runs in VASP 6.6.1, with our own scripts for the search, the relaxations and the size correction", "known_error": "As it's run here, against 16 measured levels of s and p elements on a site (13 in Si or Ge), this method was 0.10 eV off on average, or 10% of the gap (42% at worst), and mostly too high, where guessing mid-gap is 31% off. That passed our mark. It gave no value for 2 more. The tests of the method as it's run here weren't blind: the calculation, and our rules for which values count, were refined after results on those cases had been seen, though nothing was fitted to them."}, "values": {"host_band_gap_eV": 6.19, "stable_charges": [4, 2, 1, 0], "further_charges_may_be_stable": true, "transition_levels": [{"charges": "+4/+2", "above_valence_band_eV": 4.35, "below_conduction_band_eV": 1.84}, {"charges": "+2/+1", "above_valence_band_eV": 5.12, "below_conduction_band_eV": 1.07}, {"charges": "+1/0", "above_valence_band_eV": 5.97, "below_conduction_band_eV": 0.23}]}}}, "formation_energy_from_the_elements_in_mid_gap": {"about": "The guest comes from its element at 0 K, and any atom that it replaces returns to its own, so no compound limits their chemical potentials. The Fermi level is in the middle of HSE06's gap, and each method has its own lowest charge there. The elements have r²SCAN's structures and magnetic orders in each method, but for weak moments and moves worth under 0.05 eV, and any change that r²SCAN found in a larger supercell is added in each. Unless it's noted otherwise, the r²SCAN and rev-vdW-DF2 values are VASP's, shifted by our DFT code's difference from it on single points in r²SCAN. The HSE06 value comes from the same code and supercells as its levels, with no dispersion forces. The rev-vdW-DF2 value comes from single points in VASP on r²SCAN's structures and spins, at each charge within 0.5 eV of the lowest in r²SCAN. HSE06's and rev-vdW-DF2's formation energies haven't been checked against measurements.", "r²SCAN": {"program": "VASP, shifted towards our DFT code", "charge": 4, "energy_eV": -0.48}, "HSE06": {"program": "our DFT code", "charge": 4, "energy_eV": -0.67, "by_charge_with_fermi_level_at_valence_band_top_eV": {"+4": -10.93, "+2": -3.55, "+1": 0.89, "0": 5.82}}, "rev-vdW-DF2": {"program": "VASP, shifted towards our DFT code", "charge": 4, "energy_eV": -0.2}, "agreement": {"on_the_sign": "they agree", "spread_eV": 0.47, "spread_as_percent_of_the_mean_size": 104}}, "explaining_quantities": {"about": "These are for the first supercell, and the charges that came out stable, except those whose energy is only an estimate. Each functional relaxes from the last one's structure, and stops once it's predicted to gain under 8 meV more (16 in r²SCAN, after its first step), so distances may be a few hundredths of an Å off its own minimum, or still the last one's. One k-point can split bonds that should be equal, by as much as 6% for a soft centre in a narrow gap, and so a splitting of that size doesn't show a real distortion. A guest's move off its site may be false too. Orbitals are Kohn–Sham ones at the supercell's one k-point, which misses the band edges, and count from that functional's own valence-band top with no correction for the cell's charge, so they aren't transition levels. The nearest atoms needn't all be bonded.", "host_band_edges_on_r²SCAN's_structure_with_the_mean_potentials_aligned": {"r²SCAN": {"valence_band_top_eV": 0.0, "conduction_band_bottom_eV": 3.94}, "HSE06": {"valence_band_top_eV": -0.71, "conduction_band_bottom_eV": 4.32}}, "host_static_permittivity_in_r²SCAN_principal_values": [24.3, 39.6, 39.6], "r²SCAN": {"moments_and_shares": "within VASP's atomic spheres", "nearest_atoms_of_the_replaced_atom_Å": {"O": [2.03, 2.03, 2.03, 2.23, 2.23, 2.23]}, "by_charge": {"+4": {"nearest_atoms_Å": {"O": [1.71, 1.71, 1.71, 1.77, 1.77, 1.77]}, "guest_off_its_site_Å": 0.24, "largest_move_of_a_host_atom_Å": 0.44, "the_cell's_moment_μB": 0, "highest_filled_orbital": {"eV": -0.06, "percent_on_the_guest": 0}, "lowest_empty_orbital": {"eV": 3.52, "percent_on_the_guest": 0}}, "+2": {"nearest_atoms_Å": {"O": [1.66, 1.69, 1.71, 2.5, 2.52, 2.61]}, "guest_off_its_site_Å": 0.47, "largest_move_of_a_host_atom_Å": 0.3, "the_cell's_moment_μB": 0, "highest_filled_orbital": {"eV": 1.85, "percent_on_the_guest": 35}, "lowest_empty_orbital": {"eV": 3.53, "percent_on_the_guest": 0}}, "0": {"nearest_atoms_Å": {"O": [1.66, 2.54, 2.71, 2.79], "Nb": [2.67]}, "guest_off_its_site_Å": 1.02, "largest_move_of_a_host_atom_Å": 0.51, "the_cell's_moment_μB": 0, "highest_filled_orbital": {"eV": 3.04, "percent_on_the_guest": 28}, "lowest_empty_orbital": {"eV": 3.78, "percent_on_the_guest": 1}}}}, "HSE06": {"moments_and_shares": "Hirshfeld's and Voronoi's, in our DFT code", "nearest_atoms_of_the_replaced_atom_Å": {"O": [2.06, 2.06, 2.06, 2.24, 2.25, 2.25]}, "by_charge": {"+4": {"nearest_atoms_Å": {"O": [1.71, 1.71, 1.71, 1.77, 1.77, 1.77]}, "guest_off_its_site_Å": 0.27, "largest_move_of_a_host_atom_Å": 0.48, "the_cell's_moment_μB": 0, "highest_filled_orbital": {"eV": -0.05, "percent_on_the_guest": 0}, "lowest_empty_orbital": {"eV": 4.8, "percent_on_the_guest": 0}}, "+2": {"nearest_atoms_Å": {"O": [1.64, 1.67, 1.69, 2.56, 2.59, 2.71]}, "guest_off_its_site_Å": 0.52, "largest_move_of_a_host_atom_Å": 0.31, "the_cell's_moment_μB": 0, "highest_filled_orbital": {"eV": 1.96, "percent_on_the_guest": 42}, "lowest_empty_orbital": {"eV": 4.8, "percent_on_the_guest": 0}}, "+1": {"nearest_atoms_Å": {"O": [1.64, 1.67, 1.69, 2.57, 2.59, 2.71]}, "guest_off_its_site_Å": 0.53, "largest_move_of_a_host_atom_Å": 0.3, "the_cell's_moment_μB": 1, "moment_on_the_guest_μB": 0.0, "highest_filled_orbital": {"eV": 3.93, "percent_on_the_guest": 0}, "lowest_empty_orbital": {"eV": 5.03, "percent_on_the_guest": 0}}, "0": {"nearest_atoms_Å": {"O": [1.67, 1.7, 2.62, 2.7, 2.75], "Nb": [2.63]}, "guest_off_its_site_Å": 1.01, "largest_move_of_a_host_atom_Å": 0.53, "the_cell's_moment_μB": 0, "highest_filled_orbital": {"eV": 3.52, "percent_on_the_guest": 40}, "lowest_empty_orbital": {"eV": 5.09, "percent_on_the_guest": 0}}}}, "DD-RSH-CAM": {"moments_and_shares": "Hirshfeld's and Voronoi's, in our DFT code", "nearest_atoms_of_the_replaced_atom_Å": {"O": [2.08, 2.08, 2.08, 2.25, 2.26, 2.26]}, "by_charge": {"+4": {"nearest_atoms_Å": {"O": [1.7, 1.7, 1.7, 1.76, 1.76, 1.76]}, "guest_off_its_site_Å": 0.28, "largest_move_of_a_host_atom_Å": 0.51, "the_cell's_moment_μB": 0, "highest_filled_orbital": {"eV": -0.03, "percent_on_the_guest": 0}, "lowest_empty_orbital": {"eV": 5.88, "percent_on_the_guest": 0}}, "+2": {"nearest_atoms_Å": {"O": [1.62, 1.64, 1.66, 2.6, 2.63, 2.78]}, "guest_off_its_site_Å": 0.56, "largest_move_of_a_host_atom_Å": 0.33, "the_cell's_moment_μB": 0, "highest_filled_orbital": {"eV": 2.33, "percent_on_the_guest": 47}, "lowest_empty_orbital": {"eV": 5.86, "percent_on_the_guest": 0}}, "+1": {"nearest_atoms_Å": {"O": [1.63, 1.65, 1.67, 2.58, 2.61, 2.75]}, "guest_off_its_site_Å": 0.56, "largest_move_of_a_host_atom_Å": 0.31, "the_cell's_moment_μB": 1, "moment_on_the_guest_μB": 0.0, "highest_filled_orbital": {"eV": 3.86, "percent_on_the_guest": 0}, "lowest_empty_orbital": {"eV": 6.13, "percent_on_the_guest": 0}}, "0": {"nearest_atoms_Å": {"O": [1.64, 1.67, 2.68, 2.69, 2.74], "Nb": [2.61]}, "guest_off_its_site_Å": 1.03, "largest_move_of_a_host_atom_Å": 0.55, "the_cell's_moment_μB": 0, "highest_filled_orbital": {"eV": 3.91, "percent_on_the_guest": 41}, "lowest_empty_orbital": {"eV": 6.15, "percent_on_the_guest": 0}}}}}, "structure": {"host": {"relaxed_in": "r²SCAN", "relaxed_by": "our DFT code", "cell": {"a": 5.138, "c": 13.884}, "sites": [["Li", "6a", 0, 0, 0], ["Nb", "6a", 0, 0, 0.2181], ["O", "18b", 0.0448, 0.3435, 0.2812]], "starting_structure": "a measured one from the Crystallography Open Database"}, "defect_in_r²SCAN": {"supercell_vectors_Å": [[-5.138, -8.899, 0.0], [-10.275, 0.0, 0.0], [-5.138, -2.966, -9.256]], "the_16_nearest_atoms_from_the_guest_by_charge_Å": {"+4": [["O", 1.48, -0.04, -0.85], ["O", -0.7, 1.3, -0.85], ["O", -0.78, -1.26, -0.85], ["O", 0.58, -1.24, 1.12], ["O", -1.37, 0.12, 1.12], ["O", 0.79, 1.12, 1.12], ["Nb", 0.0, 0.0, 2.89], ["Nb", -0.06, -3.08, 0.41], ["Nb", -2.64, 1.59, 0.41], ["Nb", 2.7, 1.49, 0.41], ["O", 1.71, 2.74, -1.0], ["O", 1.51, -2.85, -1.0], ["O", -3.23, 0.11, -1.01], ["Nb", -2.61, -1.42, -1.9], ["Nb", 2.53, -1.55, -1.9], ["Nb", 0.07, 2.97, -1.9]], "+2": [["O", 1.46, -0.01, -0.78], ["O", 0.23, -1.24, 1.12], ["O", 0.47, 1.16, 1.17], ["O", -1.35, -1.84, -1.03], ["O", -2.02, 0.21, 1.48], ["O", -1.56, 1.87, -0.95], ["Nb", 2.4, 1.62, 0.43], ["Nb", -0.49, 0.06, 2.91], ["Nb", -0.54, -3.09, 0.41], ["O", 1.23, 2.78, -0.89], ["O", 1.16, -2.83, -0.94], ["Nb", 2.22, -1.61, -1.89], ["Li", 2.17, -1.42, 2.09], ["Nb", -2.99, 1.55, 0.53], ["O", 3.14, 0.2, 1.42], ["O", 0.59, -1.29, -3.21]], "0": [["O", 1.64, -0.06, 0.22], ["O", -0.76, -1.49, 0.14], ["O", -1.31, 2.16, 0.24], ["Nb", -0.02, 0.13, -2.67], ["O", 1.05, -1.37, -2.09], ["O", -1.85, -0.05, -2.08], ["O", 0.69, 1.84, -2.12], ["O", 0.62, -1.37, 2.62], ["O", 0.84, 1.46, 2.64], ["Nb", 2.63, -1.62, -0.7], ["Nb", -2.77, -1.35, -0.73], ["O", -1.71, 0.26, 2.67], ["Li", -0.07, -2.9, -1.36], ["O", 1.53, 2.84, 0.29], ["O", -3.23, 0.19, 0.28], ["O", 1.57, -2.86, 0.29]]}}}, "notes": {"on all the methods": ["Charges from +4 to 0 were calculated, in a supercell of 80 atoms whose images lie 10.3 Å apart. There, at one mean-value k-point, away from Γ, VASP relaxed 78 defect structures with PBEsol, and then, with r²SCAN, the best at each charge that the defect held. A relaxation stops, often at its first step in the second functional, once it is predicted to gain under 4 meV more in the first or 8 meV in the second (16 after its first step), and that gain is counted. One that runs out of steps may have up to 50 meV left. The size correction (after Kumagai and Oba) uses a static permittivity of 24 to 40 by axis. Of the structures in PBEsol, 44 began from random distortions, at charges of +4, +3, +2, +1 and 0, and nine of these came to no usable end. Where PBEsol left other forms near the best there, the lowest few were relaxed in r²SCAN too. Last, eight in PBEsol began from the best structure of a nearby charge. That stage found no clearly lower state that is counted. Since the first supercell's size can decide between close structures, one more of them, at a charge of 0, was relaxed in r²SCAN in a larger one too. No clearly lower state came of that.", "No run was made at a negative charge, since the search stops where PBEsol shows no level of the defect's own for more electrons, so such a state isn't ruled out.", "Only the nearest neighbours are listed, so longer bonds may be left out.", "Every value leaves out spin–orbit coupling, which in r²SCAN narrows the host's gap by 0.04 eV (1%).", "The host was relaxed with its symmetry kept. On a coarser k-mesh that both codes took, VASP's gap with the supercell's PAW files differs from our DFT code's in HSE06 by −0.108 eV (−2.2%), and in DD-RSH-CAM by −0.125 eV (−2.1%). The conduction-band bottom is set by our DFT code's gap, so depths below it from VASP's cells would change by as much against VASP's own.", "DD-RSH-CAM's share of exact exchange comes from the electronic permittivity in r²SCAN, and wasn't made self-consistent. Fitted to the screening in the random-phase approximation on r²SCAN's bands, its inverse range is 1.40 Å⁻¹.", "The search can still miss a lower structure. In 91 settled defects of a random sample, twelve further random starting structures at each charge that they held lowered the least energy at some Fermi level by over 0.1 eV in 11, in r²SCAN's first supercell. The median of those falls was 0.4 eV (17% of the gap), and the largest 1.9 eV. Counting unstable charges too, 27 of 424 states fell by over 0.1 eV. This record's values include no such further random structures.", "To scale any error here, 0.1 eV is 2% of this crystal's gap in HSE06. The tests and other runs of ours that the methods' notes cite mostly used earlier builds of the programs."], "on r²SCAN": ["Aligned by the mean electrostatic potential, HSE06's valence-band top lies 0.71 eV below r²SCAN's, and its conduction-band bottom 0.38 eV above r²SCAN's, whose gap is 3.94 eV with the supercell's settings. Unless it is said below, a deep level stays put while those edges move, so its depth changes by that edge's shift.", "With r²SCAN, VASP also relaxed the states that are stable or nearly so in a larger supercell, of 190 atoms whose images lie 13.7 Å apart, and corrected them likewise. That changed their energies by −0.20 eV at +4, −0.03 eV at +3, −0.22 eV at +3 with the electron trapped, 0.00 eV at +2, +0.13 eV at +1 and −0.05 eV at 0. The results include those changes, while the structures and the relaxation that follows a capture are the first cell's. Any other charge takes the change of the nearest one that was repeated without a trapped carrier. Counting from the valence-band top, the first cell alone gave (+4/+2) at 3.72 eV; (+2/0) at 4.40 eV. Not all of that is settled. A still larger cell might move the formation energy by up to as much again, either way.", "The level (+4/+2) takes more than one electron at once (negative U), and there the charge +3 lies 0.19 eV higher with its electron self-trapped (and its self-interaction taken out). It isn't clear whether one of its orbitals shifts with a band edge from r²SCAN to HSE06, which leaves its donor level unsettled.", "At a charge of +4, it has 6 O at 1.71 to 1.77 Å, where Li had 6 O at 2.05 to 2.24 Å. At a charge of +2, it has 3 O at 1.66 to 1.71 Å, where Li had 6 O at 2.05 to 2.24 Å (of which 3 O are now 2.50 to 2.61 Å away), and lies 0.5 Å off the site. At a charge of 0, it has 2 O at 1.67 Å, where Li had 6 O at 2.05 to 2.24 Å (of which 4 O are now 2.54 to 3.18 Å away), and lies 1.0 Å off the site.", "The following capture's numbers are only for information, and aren't settled, since one of its two states is never stable. At a charge of +3 the defect can capture a hole from the valence-band top, which frees 4.01 eV. The atoms then move, by 1.5 amu^½ Å in mass-weighted distance, and give 0.69 eV to phonons, so the emission peaks at 3.32 eV. Of that relaxation, 0.30 eV is the correction for the cell's size, mostly for the ions' polarisation beyond it. The motion and its forces are only those within the cell. By the forces that set off that motion, the phonons' mean energy is 86 meV, and so the Huang–Rhys factor is 8.0. That makes the band 0.57 eV wide at half its height in the cold, and 0.59 eV at 300 K. The two states' parabolas cross 4.0 eV up, which is the classical barrier to capture without light. Any error in HSE06's gap passes into these energies. This capture is at the level (+4/+3), 4.01 eV above the valence-band top and 1.02 eV below the conduction-band bottom. That isn't among the levels above, since the state at a charge of +3 misses being stable by 0.19 eV where it comes nearest. In that state the electron traps itself. 63% of its orbital is on one Nb, with 14% in all on two more Nb nearby. The first Nb's 6 bonds to O, of 1.88 to 2.13 Å, change by between −0.01 and +0.10 Å.", "These numbers aren't settled, and are only for information. With the Fermi level at the valence-band top, the formation energy came out at 0.26 eV at a charge of +1. Counted from the valence-band top, the runs put the level (+2/0) at 4.37 eV.", "With the Fermi level at the valence-band top, the formation energy is −7.93 eV at a charge of +3. By these runs that charge is never stable.", "O₂ is taken as no richer than at 1000 K and 1 bar, and all else is at 0 K. With the Fermi level less than 2.99 eV above the valence-band top its energy is below zero, so it would form until it had pushed the Fermi level back.", "In such a compound of Nb, HSE06's gap may be too wide as well as too narrow, and the levels' depths err with it. The edges' error also passes into the formation energies of charged states, and of those with a shallow or localised carrier.", "The chemical potentials rest on energies at 0 K in r²SCAN, by our DFT code, of the elements, the host and any competing phases, each relaxed within its symmetry and searched for lower magnetic states in small cells. Those phases were picked from lists of known and predicted crystals by earlier calculations and learned potentials' estimates, so one may have been missed. Unmeasured cells that seem to be only the host with a little of the guest weren't counted."], "on HSE06": ["Our DFT code then relaxed the perfect cell and six of the defect's structures in HSE06, on the same lattice. The perfect cell's atoms moved by up to 0.06 Å, which gained 0.96 eV, and the defect's structures were given the same moves beforehand. The valence-band top and the gap of 5.13 eV are HSE06's by our DFT code for the crystal's own cell, whose atoms were relaxed likewise, but on a k-mesh and with its symmetry kept. That widened the gap by 0.10 eV.", "At each structure's end our DFT code searched for a lower electronic state, with the net spin free. The atoms were held in that search, so it can miss a state that is lower only once they have moved. For the states that count it found none more than 0.03 eV lower.", "With r²SCAN, VASP also relaxed the states that are stable or nearly so in a larger supercell, of 190 atoms whose images lie 13.7 Å apart, and corrected them likewise. That changed their energies by −0.20 eV at +4, −0.22 eV at +3, 0.00 eV at +2, +0.13 eV at +1 and −0.05 eV at 0. HSE06 wasn't run in that cell, and its energies at those charges are given the same changes. Any other charge takes the change of the nearest one that was repeated without a trapped carrier. Where its own electron is spread and not trapped, that state takes the change of the one without it.", "As the Fermi level rises through the gap, the defect's charge goes from +4 to +2, then +1, then 0. (+4/+2) lies 3.69 eV above the valence-band top and 1.44 eV below the conduction-band bottom. It takes more than one electron at once (negative U), and there the charge +3 lies 0.36 eV higher. (+2/+1) lies 4.44 eV above the valence-band top and 0.69 eV below the conduction-band bottom. (+1/0) lies 4.93 eV above the valence-band top and 0.20 eV below the conduction-band bottom. No negative state was found to be stable in the gap.", "Counting from the valence-band top, the study from r²SCAN's energies, in HSE06's gap of 5.03 eV on r²SCAN's structure, has (+4/+2) at 3.82 eV; (+2/0) at 4.37 eV. Not all of that study's levels are settled.", "At a charge of +4, it has 6 O at 1.71 to 1.77 Å, where Li had 6 O at 2.09 to 2.26 Å, and lies 0.3 Å off the site. At a charge of +2, it has 3 O at 1.64 to 1.69 Å, where Li had 6 O at 2.09 to 2.26 Å (of which 3 O are now 2.56 to 2.71 Å away), and lies 0.5 Å off the site. At a charge of +1, with one unpaired electron and 49% of the atoms' spin on one Nb, it has 3 O at 1.64 to 1.69 Å, where Li had 6 O at 2.09 to 2.26 Å (of which 3 O are now 2.57 to 2.71 Å away), and lies 0.5 Å off the site. At a charge of 0, it has 2 O at 1.67 to 1.70 Å, where Li had 6 O at 2.09 to 2.26 Å (of which 4 O are now 2.62 to 3.21 Å away), and lies 1.0 Å off the site.", "The defect's own relaxation in HSE06 gained 0.14 eV at +4, 0.23 eV at +3, 0.10 eV at +2, 0.15 eV at +1 and 0.11 eV at 0.", "The following capture's numbers are only for information, and aren't settled, since one of its two states isn't counted as stable. At a charge of +2 the defect can capture a hole from the valence-band top, which frees 3.33 eV. Of that relaxation, 0.36 eV is the correction for the cell's size, mostly for the ions' polarisation beyond it. The motion and its forces are only those within the cell. By the forces that set off that motion, the phonons' mean energy is 60 meV, and so the Huang–Rhys factor is 29. That makes the band 0.76 eV wide at half its height in the cold, and 0.84 eV at 300 K. The two states' parabolas cross 0.36 eV up, which is the classical barrier to capture without light. Any error in HSE06's gap passes into these energies. This capture is at the level (+3/+2), 3.33 eV above the valence-band top and 1.80 eV below the conduction-band bottom. That isn't among the levels above, since the state at a charge of +3 misses being stable by 0.36 eV where it comes nearest. In that state, with one unpaired electron and 63% of the atoms' spin on one Nb, it has 6 O at 1.70 to 1.78 Å, where Li had 6 O at 2.09 to 2.26 Å, and lies 0.3 Å off the site.", "In such a compound of Nb, HSE06's gap may be too wide as well as too narrow, and the levels' depths err with it."], "on DD-RSH-CAM": ["Our DFT code then relaxed the perfect cell and six of the defect's structures in DD-RSH-CAM, on the same lattice. The perfect cell's atoms moved by up to 0.08 Å, which gained 1.75 eV, and the defect's structures were given the same moves beforehand. The valence-band top and the gap of 6.19 eV are DD-RSH-CAM's by our DFT code for the crystal's own cell, whose atoms were relaxed likewise, but on a k-mesh and with its symmetry kept. That widened the gap by 0.16 eV. DD-RSH-CAM's share of exact exchange falls from 100% at short range to 20% at long range, which is the inverse of the crystal's electronic permittivity, and is half way between at 0.3 Å. Where a band edge is made of d levels whose shell isn't full, DD-RSH-CAM's gap can be far too wide: by 1 to 3 eV in the monoxides from MnO to NiO (Liu et al., 2020, J. Phys.: Condens. Matter 32, 015502). In our tests it is 0.7 eV too wide in TiO₂, whose shell is empty, and in LiCoO₂, whose cobalt has no moment, it is 6.5 eV where HSE06 gives 4.2.", "At each structure's end our DFT code searched for a lower electronic state, with the net spin free. The atoms were held in that search, so it can miss a state that is lower only once they have moved. For the states that count it found none more than 0.03 eV lower.", "With r²SCAN, VASP also relaxed the states that are stable or nearly so in a larger supercell, of 190 atoms whose images lie 13.7 Å apart, and corrected them likewise. That changed their energies by −0.20 eV at +4, −0.22 eV at +3, 0.00 eV at +2, +0.13 eV at +1 and −0.05 eV at 0. DD-RSH-CAM wasn't run in that cell, and its energies at those charges are given the same changes. Any other charge takes the change of the nearest one that was repeated without a trapped carrier. Where its own electron is spread and not trapped, that state takes the change of the one without it.", "As the Fermi level rises through the gap, the defect's charge goes from +4 to +2, then +1, then 0. (+4/+2) lies 4.35 eV above the valence-band top and 1.84 eV below the conduction-band bottom. It takes more than one electron at once (negative U), and there the charge +3 lies 0.41 eV higher. (+2/+1) lies 5.12 eV above the valence-band top and 1.07 eV below the conduction-band bottom. (+1/0) lies 5.97 eV above the valence-band top and 0.23 eV below the conduction-band bottom. No negative state was found to be stable in the gap.", "Counting from the valence-band top, the study from r²SCAN's energies, in HSE06's gap of 5.0 eV, has (+4/+2) at 3.82 eV; (+2/0) at 4.37 eV. That puts (+4/+2) 1.21 eV and (+2/0) 0.66 eV below HSE06's conduction-band bottom. Not all of that study's levels are settled.", "At a charge of +4, it has 6 O at 1.70 to 1.76 Å, where Li had 6 O at 2.10 to 2.27 Å, and lies 0.3 Å off the site. At a charge of +2, it has 3 O at 1.62 to 1.66 Å, where Li had 6 O at 2.10 to 2.27 Å (of which 3 O are now 2.60 to 2.78 Å away), and lies 0.6 Å off the site. At a charge of +1, with one unpaired electron and 68% of the atoms' spin on one Nb, it has 3 O at 1.63 to 1.67 Å, where Li had 6 O at 2.10 to 2.27 Å (of which 3 O are now 2.58 to 2.75 Å away), and lies 0.6 Å off the site. At a charge of 0, it has 2 O at 1.64 to 1.67 Å, where Li had 6 O at 2.10 to 2.27 Å (of which 4 O are now 2.68 to 3.23 Å away), and lies 1.0 Å off the site.", "The defect's own relaxation in DD-RSH-CAM gained 0.34 eV at +4, 0.56 eV at +3, 0.28 eV at +2, 0.41 eV at +1 and 0.28 eV at 0.", "The following capture's numbers are only for information, and aren't settled, since one of its two states isn't counted as stable. At a charge of +2 the defect can capture a hole from the valence-band top, which frees 3.94 eV. Of that relaxation, 0.35 eV is the correction for the cell's size, mostly for the ions' polarisation beyond it. The motion and its forces are only those within the cell. By the forces that set off that motion, the phonons' mean energy is 66 meV, and so the Huang–Rhys factor is 25. That makes the band 0.79 eV wide at half its height in the cold, and 0.85 eV at 300 K. The two states' parabolas cross 0.76 eV up, which is the classical barrier to capture without light. Any error in DD-RSH-CAM's gap passes into these energies. This capture is at the level (+3/+2), 3.94 eV above the valence-band top and 2.25 eV below the conduction-band bottom. That isn't among the levels above, since the state at a charge of +3 misses being stable by 0.41 eV where it comes nearest. In that state, with one unpaired electron and 71% of the atoms' spin on one Nb, it has 6 O at 1.69 to 1.77 Å, where Li had 6 O at 2.10 to 2.27 Å, and lies 0.3 Å off the site."]}, "run_times": ["HSE06 single point, with a search for lower states, in our DFT code, 2 runs (80 atoms): 359 to 807 s each on 8 vCPUs (AMD EPYC, Intel Xeon).", "HSE06 relaxation, with a search for lower states, in our DFT code, 7 runs (80 atoms): 281 to 2,490 s each on 8 vCPUs (AMD EPYC, Intel Xeon).", "HSE06 band edges of the host in our DFT code (10 atoms): 14 s on 16 vCPUs (AMD EPYC).", "HSE06 relaxation of the host's own cell in our DFT code (10 atoms): 31 s on 8 vCPUs (AMD EPYC).", "HSE06 band edges of the host in our DFT code (10 atoms): 104 s on 8 vCPUs (Intel Xeon).", "DD-RSH-CAM single point, with a search for lower states, in our DFT code, 2 runs (80 atoms): 384 to 612 s each on 8 vCPUs (AMD EPYC, Intel Xeon).", "DD-RSH-CAM relaxation, with a search for lower states, in our DFT code, 7 runs (80 atoms): 386 to 6,301 s each on 8 vCPUs (AMD EPYC, Intel Xeon).", "DD-RSH-CAM band edges of the host in our DFT code (10 atoms): 30 s on 16 vCPUs (AMD EPYC).", "DD-RSH-CAM relaxation of the host's own cell in our DFT code (10 atoms): 57 s on 8 vCPUs (AMD EPYC).", "DD-RSH-CAM band edges of the host in our DFT code (10 atoms): 84 s on 8 vCPUs (Intel Xeon).", "HSE06 single point of a reference in our DFT code, 2 runs (1 to 4 atoms): 10 to 20 s each on 8 vCPUs (AMD EPYC).", "r²SCAN single point, with a search for lower states, in our DFT code, 4 runs (80 atoms): 29 to 146 s each on 8 vCPUs (AMD EPYC, Intel Xeon).", "r²SCAN single point of a reference in our DFT code, 2 runs (1 to 4 atoms): 3 s each on 8 vCPUs (AMD EPYC)."]}